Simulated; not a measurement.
{"formula": "NaTl2InI4", "space_group": "P2/m", "property": "refractive index and optical absorption", "method": {"name": "r²SCAN+rVV10 by independent particles, moved to HSE06's gap, without excitons, local fields, phonons or spin–orbit coupling", "program": "dft", "known_error": "In our tests on 54 crystals with direct gaps over 1.2 eV, it missed the refractive index measured below the gap by 3% on average, while Abbe numbers were about a quarter too high, and absorption near the edge was often only half the measured."}, "notes": ["If p, d or f levels of Tl and I form a band edge, spin–orbit coupling mixes them, which can shrink the spread between polarisations.", "The onsets share the error of HSE06's gap. In our tests on ten halides of Tl or Pb, HSE06 without spin–orbit coupling missed the measured gap by 0.3 eV on average, either way.", "In our tests on five halides of Tl or Pb, HSE06's gap with the coupling was 0.4 to 1.0 eV narrower than the measured one.", "The remaining notes are on the crystal's structure and ground state.", "Without spin–orbit coupling, the gap in r²SCAN+rVV10 of a halide of Tl or Pb is typically about 10% too narrow.", "With spin–orbit coupling a gap in r²SCAN+rVV10 is usually too narrow, so it needn't be nearer the real one than the gap without."], "caution": "Some of these results are doubtful; see the notes after them.", "values": {"refractive_index_at_long_wavelengths": 2.37, "electronic_permittivity": 5.62, "refractive_index_at_589_nm": 2.65, "refractive_index_at_589_nm_by_polarisation": {"along b": 2.64, "at 32° from c": 2.65, "at 51° from a": 2.67}, "birefringence_at_long_wavelengths": 0.028, "birefringence_at_589_nm": 0.031, "abbe_number": null, "onset_of_direct_absorption_at_1_per_μm_eV": 2.15, "onset_above_band_gap_eV": 0.23, "onset_of_direct_absorption_at_10_per_μm_eV": 3.01, "direct_absorption_at_589_nm_per_μm": 0.76, "efficiency_of_an_ideal_solar_cell_0.5_μm_thick_by_direct_absorption_percent": 17.8}, "structure": {"cell": {"a": 8.367, "b": 4.775, "c": 8.374, "beta": 108.99}, "sites": [["Na", "1a", 0, 0, 0], ["Tl", "1f", 0, 0.5, 0.5], ["Tl", "1g", 0.5, 0, 0.5], ["In", "1e", 0.5, 0.5, 0], ["I", "2m", 0.2425, 0, 0.7619], ["I", "2n", 0.2333, 0.5, 0.2312]], "relaxed_in": "r²SCAN+rVV10", "starting_structure": "a calculated one from the Alexandria database"}, "ground_state": {"method": "r²SCAN+rVV10", "program": "dft", "energy_above_hull_meV_per_atom": 36, "magnetic_order": "none"}, "notes_on_the_results": {"notes": ["Every transition is moved up by 0.31 eV, which makes the least direct gap 1.99 eV, as in HSE06. The band gap in HSE06 is 1.92 eV, and without phonons nothing is absorbed between the two.", "The transition across r²SCAN+rVV10's least direct gap, at Γ, is allowed: its Kane energy 2|p|²/m is 1.02 eV, as a mean over polarisations.", "Some polarisation reaches 1 per μm at 2.08 eV, and at 2.21 eV all of them do, a spread of 0.13 eV. The first polarisation lies along b and the last at 33° from c, 90° apart.", "Up to 9 eV, the mean ε₂, smoothed by 0.1 eV, has peaks of 10 at 4.8 eV and 4.1 at 7.6 eV.", "Light of 589 nm lies above the direct gap, so the index there is the real part of a complex one, which we haven't tested and which can change fast with the wavelength. The mean index rises by 0.2089 from 656 to 486 nm, for an Abbe number of 7.9, which doesn't count, since the crystal absorbs at or near those wavelengths.", "Sunlight (AM1.5G) offers 16.4 mA/cm² above the band gap of 1.92 eV, of which a film 500 nm thick on a mirror, with no reflection at its front, absorbs 12.0 by direct transitions. With only the radiative loss of a perfect absorber with that gap, a film's efficiency would be 17.8%.", "Spin–orbit coupling, which is left out, narrows the least direct gap by 0.22 eV, and may move the onsets by as much. The absorption at 589 nm could then be much stronger."]}, "run_times": {"this_property": ["HSE06 single point with band energies (8 atoms, 45 k-points, bands at 3 k-points): 29 s on 16 vCPUs (Intel Xeon).", "r²SCAN+rVV10 single point with independent-particle optics (8 atoms, 54 k-points, 112 bands, k·p interpolation between the k-points): 51 s on 4 vCPUs (AMD EPYC).", "r²SCAN+rVV10 single point with independent-particle optics (8 atoms, 54 k-points, 1 k-point for the optics, 18 empty bands): 23 s on 4 vCPUs (AMD EPYC).", "Together these used 13 vCPU-minutes."]}}